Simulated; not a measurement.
{"series": "CH2CHC(O)CHCHCHC* + O* → CH2CHC(O)CHCCHC* + OH*, on the clean faces of conductors", "what_changes": "the face", "about": "These values are gathered from the members' own records, and the series may have further members that aren't given here. A pair of members is compared in the methods that have both. The methods disagree on it if two put it in opposite orders, each by more than any stated margin, and it's otherwise too close to tell if one is within that margin. Signs are counted likewise. A percentage is null where the mean size is within the margin. Agreement between methods doesn't show that they're right.", "quantities": [{"quantity": "the reaction's energy, in eV", "methods_and_checks": ["Plane-wave PAW DFT. rev-vdW-DF2 made the structures and vibrations, from starts that learned potentials proposed, and r²SCAN+rVV10, optB88-vdW and RPBE are single points on those structures. optB88-vdW is close kin to rev-vdW-DF2, so their agreement shows little, and RPBE has no dispersion, so it binds large fragments too weakly. A star marks what is adsorbed. Each fragment is alone in its cell on a clean face, where a film that grows is crowded and rough. Energies are electronic, with no zero-point energy unless they say so. Against 9 binding energies of H, O and small molecules on Ru, Rh and Ir, derived from measurements, the mean absolute error was 0.33 eV (29% of the mean size) in rev-vdW-DF2, 0.49 (43%) in r²SCAN+rVV10, 0.33 (29%) in optB88-vdW and 0.29 (25%) in RPBE. In rev-vdW-DF2, all of them were too strong. RPBE's error is mostly that of NH₃ and two alkanes, which it binds too weakly or not at all. In rev-vdW-DF2, 7 differences between them of over 0.2 eV (0.61 on average) were 25% off, and 100% had the right sign. So rev-vdW-DF2 missed our pass mark (0.2 eV and 25%, with differences under 50% off and 85% right in sign). Trends between faces are barely tested. No measured case had a halogen, a precursor or a large ligand, or was on Mo or a compound."], "members": [{"member": "Ni(111)", "rev-vdW-DF2": 0.4, "r²SCAN+rVV10": 0.24, "optB88-vdW": 0.44, "RPBE": 0.43}, {"member": "Rh(111)", "rev-vdW-DF2": 0.36, "r²SCAN+rVV10": 0.27, "optB88-vdW": 0.41, "RPBE": 0.42}], "agreement": {"margin": 0.05, "all methods but RPBE": {"on_each_member's_sign": {"agree": 2, "disagree": 0}, "on_each_pair's_order": {"agree": 0, "disagree": 0, "too_close_to_tell": 1}}, "all methods": {"on_each_member's_sign": {"agree": 2, "disagree": 0}, "on_each_pair's_order": {"agree": 0, "disagree": 0, "too_close_to_tell": 1}}, "r²SCAN+rVV10 against rev-vdW-DF2": {"on_each_member's_sign": {"agree": 2, "disagree": 0}, "on_each_pair's_order": {"agree": 0, "disagree": 0, "too_close_to_tell": 1}, "mean_difference": -0.125, "mean_absolute_difference_as_percent_of_the_mean_size": 32.9, "mean_absolute_difference_in_changes_between_members_as_percent_of_their_mean_size": null}, "optB88-vdW against rev-vdW-DF2": {"on_each_member's_sign": {"agree": 2, "disagree": 0}, "on_each_pair's_order": {"agree": 0, "disagree": 0, "too_close_to_tell": 1}, "mean_difference": 0.045, "mean_absolute_difference_as_percent_of_the_mean_size": 11.8, "mean_absolute_difference_in_changes_between_members_as_percent_of_their_mean_size": null}, "RPBE against rev-vdW-DF2": {"on_each_member's_sign": {"agree": 2, "disagree": 0}, "on_each_pair's_order": {"agree": 0, "disagree": 0, "too_close_to_tell": 1}, "mean_difference": 0.045, "mean_absolute_difference_as_percent_of_the_mean_size": 11.8, "mean_absolute_difference_in_changes_between_members_as_percent_of_their_mean_size": null}}}, {"quantity": "the barrier, as the rise from the reactants to the highest of them, the top and the products, in eV", "methods_and_checks": ["Plane-wave PAW DFT. rev-vdW-DF2 made the structures and vibrations, from starts that learned potentials proposed, and r²SCAN+rVV10, optB88-vdW and RPBE are single points on those structures. optB88-vdW is close kin to rev-vdW-DF2, so their agreement shows little, and RPBE has no dispersion, so it binds large fragments too weakly. A star marks what is adsorbed. Each fragment is alone in its cell on a clean face, where a film that grows is crowded and rough. Energies are electronic, with no zero-point energy unless they say so. Against 15 barriers of small molecules on Ru, Rh, Ir and NiAl, derived from measurements (three are those of functionals that match molecular beams, one of them RPBE), the mean absolute error was 0.41 eV (46% of the mean size) in rev-vdW-DF2, 0.50 (55%) in r²SCAN+rVV10, 0.35 (39%) in optB88-vdW and 0.16 (18%) in RPBE. On average rev-vdW-DF2 put the 7 from the gas 0.56 eV (77%) too low, the 5 splittings on the surface 0.29 eV (31%) too low and the 3 recombinations 0.28 eV (22%) too high. In rev-vdW-DF2, 29 differences between them of over 0.2 eV (0.87 on average) were 58% off, and 86% had the right sign. So rev-vdW-DF2 missed our pass mark (0.2 eV and 25%, with differences under 50% off and 85% right in sign). RPBE met it. Trends between faces are barely tested. No measured case had a halogen, a precursor or a large ligand, or was on Mo or a silicide."], "members": [{"member": "Ni(111)", "rev-vdW-DF2": 1.48, "r²SCAN+rVV10": 1.45, "optB88-vdW": 1.55, "RPBE": 1.55}, {"member": "Rh(111)", "rev-vdW-DF2": 1.58, "r²SCAN+rVV10": 1.65, "optB88-vdW": 1.6, "RPBE": 1.63}], "agreement": {"margin": 0.05, "all methods but RPBE": {"on_each_member's_sign": {"agree": 2, "disagree": 0}, "on_each_pair's_order": {"agree": 0, "disagree": 0, "too_close_to_tell": 1}}, "all methods": {"on_each_member's_sign": {"agree": 2, "disagree": 0}, "on_each_pair's_order": {"agree": 0, "disagree": 0, "too_close_to_tell": 1}}, "r²SCAN+rVV10 against rev-vdW-DF2": {"on_each_member's_sign": {"agree": 2, "disagree": 0}, "on_each_pair's_order": {"agree": 1, "disagree": 0}, "mean_difference": 0.02, "mean_absolute_difference_as_percent_of_the_mean_size": 3.3, "mean_absolute_difference_in_changes_between_members_as_percent_of_their_mean_size": 100.0}, "optB88-vdW against rev-vdW-DF2": {"on_each_member's_sign": {"agree": 2, "disagree": 0}, "on_each_pair's_order": {"agree": 0, "disagree": 0, "too_close_to_tell": 1}, "mean_difference": 0.045, "mean_absolute_difference_as_percent_of_the_mean_size": 2.9, "mean_absolute_difference_in_changes_between_members_as_percent_of_their_mean_size": 50.0}, "RPBE against rev-vdW-DF2": {"on_each_member's_sign": {"agree": 2, "disagree": 0}, "on_each_pair's_order": {"agree": 1, "disagree": 0}, "mean_difference": 0.06, "mean_absolute_difference_as_percent_of_the_mean_size": 3.9, "mean_absolute_difference_in_changes_between_members_as_percent_of_their_mean_size": 20.0}}}]}